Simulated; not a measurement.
{"formula": "Sc2MnCo3", "space_group": "P6_3/mmc", "property": "optical response and colour of a metal", "method": {"name": "r²SCAN", "program": "dft", "known_error": "In our tests on 21 metals, its reflectance near 633 nm missed the measured one by 4 percentage points in the median, but by 19 to 28 in copper, TiN and AuAl₂, and in an earlier test by 38 in VN."}, "notes": ["The spectrum is that of independent particles, without local fields or spin–orbit coupling. The free electrons' damping isn't calculated, but taken as 0.1 eV. The transitions between bands are smeared by 0.1 eV, and their lifetimes, which would smooth peaks and dips, are left out.", "A reflectance is a flat surface's at normal incidence, and the colour is that of its mirror reflection in daylight. They and ε are means over polarisations. The film is free-standing and has that mean ε, and the sunlight is AM1.5G. The sphere is far smaller than the wavelength, and a value for a range is a mean over photon energy.", "These are the figures of the magnetic order that is given, and can change much with that order. The plasma energy and colour can be far off if the moments are false.", "The lowest plasmon is taken as the first energy at which ε₁ rises through zero with an ε₂ under 2, or under 5 if that zero is sharp. The strongest peak of energy loss can lie far higher. Over 8 eV ε₁ often grazes zero, so the plasmon can be many eV wide, and another zero could have counted. Its energy hasn't been tested against measurement.", "The remaining notes are on the crystal's structure and ground state.", "r²SCAN puts the magnetic metals Cr, Fe and Co too low in energy beside many of their compounds, so one that has been made can seem unstable, most of all where that element is among its competing phases.", "r²SCAN can give a metal moments that are too large, or that the real one lacks, and can choose the wrong order."], "caution": "The crystal's structure or ground state is in some doubt; see the notes after the results.", "structure": {"cell": {"a": 4.933, "c": 8.185}, "sites": [["Sc", "4f", "1/3", "2/3", 0.0639], ["Mn", "2a", 0, 0, 0], ["Co", "6h", 0.8298, 0.6596, 0.25]], "relaxed_in": "r²SCAN", "starting_structure": "a calculated one from the Open Quantum Materials Database"}, "values": {"unscreened_plasma_energy_of_free_electrons_eV": 3.1, "polarisation_of_plasmon_and_onset": "none, as they are those of the mean ε", "lowest_plasmon_eV": 14.41, "interband_onset_eV": null, "reflectance_percent": {"450 nm": 55, "550 nm": 57, "633 nm": 58, "650 nm": 58}, "permittivity_at_633_nm": {"ε1": -2.6, "ε2": 22}, "interband_ε2": {"0.5 eV": 54, "0.75 eV": 66, "1 eV": 51, "1.25 eV": 36, "1.5 eV": 31, "2 eV": 22, "3 eV": 14, "5 eV": 8.0}, "plasmonic_quality_−ε1/ε2_at_633_nm": 0.12, "colour_CIELAB": {"L*": 80, "a*": -1, "b*": 2, "C*": 2}, "sunlight_absorbed_by_an_opaque_piece_percent": 39, "daylight_through_a_10_nm_film_percent": 20, "width_of_hyperbolic_range_eV": 0.0, "absorption_of_a_small_sphere_in_water_um2_per_um3": {"400 to 700 nm": 15, "700 to 1350 nm": 4.3}, "mean_interband_ε2_from_800_to_2500_nm": 47}, "ground_state": {"method": "r²SCAN", "program": "dft", "energy_above_hull_meV_per_atom": 29, "magnetic_order": "ferromagnetic"}, "notes_on_the_results": {"notes": ["The mean ε₁ first rises through zero at 0.46 eV, but with an ε₂ of 65 that is too damped to count as a plasmon. The lowest zero that is sharp, or has little loss, is the plasmon at 14.41 eV.", "The mean ε₂ of the transitions between bands is already over 1 at 0.3 eV, the lowest energy that is looked at, so no onset is given. A clear window, in which it stays under 1 just above the plasmon, is looked for only where the plasmon lies under 5 eV.", "At 633 nm, by axis, ε is −4.2 + 21i across c and 0.65 + 24i along c. Depending on the polarisation, it reflects 59% across c and 56% along c, a contrast of 2 points by the unrounded values.", "The absorption of a small sphere of it in water has no strong, clear peak between 0.5 and 5 eV, but rises to 67 μm² per μm³ by 5 eV. The sphere's plasmon needs ε₁ near −3.5 and a small ε₂.", "From 1.70 eV to 2.02 eV, ε₁ is negative for one polarisation and positive for another, and that is the widest of several such stretches. But to count as hyperbolic it has to be larger in size than ε₂ in both, and no such range is 0.05 eV wide. Within that stretch it comes nearest at 1.80 eV, where ε is −6.3 + 24i across c and 1.4 + 24i along c.", "The remaining notes are on the crystal's structure and ground state.", "The crystal lies 29 meV per atom above another structure of this formula, one from our own calculations in space group C2/c."]}, "run_times": {"this_property": ["r²SCAN single point with independent-particle optics (12 atoms, 600 k-points, 210 bands, k·p interpolation between the k-points, spin-polarised): 97 s on 16 vCPUs (AMD EPYC)."]}}